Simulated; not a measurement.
{"formula": "Fr2Li2GeO4", "space_group": "P-1", "property": "spin–orbit splittings at the band edges", "method": {"name": "r²SCAN with spin–orbit coupling", "program": "dft", "known_error": "In our tests on 11 semiconductors with no atom heavier than tellurium, r²SCAN's split-off energies were typically 5% under the measured ones (in Carrier and Wei, arXiv:cond-mat/0403409), while its gaps are usually too narrow, and its spin splittings have had only one test against measurement (Sakano et al., arXiv:1205.3005)."}, "notes": ["The bands, and so the gap, were made self-consistent with spin–orbit coupling, with no atom moved.", "The crystal has an inversion, which with time reversal keeps every level twofold, so no band's spins are split.", "Coordinates of k are in the reciprocal axes of the conventional cell.", "The remaining notes are on the crystal's structure and ground state.", "Nearly all the compounds of Fr from which the hull is built are copies of like elements' compounds, so a missing competing phase is likelier than usual.", "The gap in r²SCAN is typically 20 to 30% too narrow, by our tests."], "values": {"r²SCAN_gap_without_the_coupling_eV": 3.73, "r²SCAN_gap_with_the_coupling_eV": 3.72, "valence_top_at": "zone-boundary point k = (0, 0.5, 0.5)", "conduction_bottom_at": "Γ", "valence_spin_splitting_meV": 0, "valence_spin_splitting_coefficient_α_eV_Å": 0, "conduction_spin_splitting_meV": 0, "conduction_spin_splitting_coefficient_α_eV_Å": 0}, "structure": {"cell": {"a": 5.723, "b": 5.891, "c": 9.747, "alpha": 83.96, "beta": 76.65, "gamma": 87.17}, "sites": [["Fr", "2i", 0.0159, 0.15, 0.2938], ["Fr", "2i", 0.2815, 0.734, 0.0159], ["Li", "2i", 0.1954, 0.5855, 0.4233], ["Li", "2i", 0.4348, 0.1842, 0.4406], ["Ge", "2i", 0.3637, 0.3182, 0.6985], ["O", "2i", 0.1446, 0.3599, 0.5924], ["O", "2i", 0.2408, 0.1994, 0.87], ["O", "2i", 0.4086, 0.8591, 0.4021], ["O", "2i", 0.4798, 0.4318, 0.2971]], "relaxed_in": "r²SCAN", "starting_structure": "a guess, made by putting other elements into another crystal's structure, with its cell estimated from like compounds, by learned potentials and a fit to DFT's volumes"}, "ground_state": {"method": "r²SCAN", "program": "dft", "energy_above_hull_meV_per_atom": 0, "magnetic_order": "none"}, "notes_on_the_results": {"notes": ["Without the coupling, neither edge is a threefold level that lies clear of the other bands, so no split-off energy is given."]}, "run_times": {"this_property": ["r²SCAN+SOC single point with band energies (18 atoms, 32 k-points, with a search for the band edges over many further k-points): 17 min on 16 vCPUs (Intel Xeon)."]}}